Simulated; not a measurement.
{"formula": "ScTi2Rh3", "space_group": "P4/mmm", "property": "orbital make-up of the electronic states", "method": {"name": "r²SCAN, with Löwdin's projections of the states", "program": "our DFT code", "known_error": "In our tests on 61 crystals, our DFT code and VASP agreed within 0.05 eV on a centre and 1 point on a share nine times in ten, but another choice of orbitals often changes a share by 10 to 60% of itself, and typically moves a centre by 0.1 eV, or by 0.3 for an early metal's d and 0.7 for a metal's p."}, "notes": ["Our DFT code projects the states on free atoms' orbitals, made orthogonal by Löwdin's method, and our own script averages over energy, so counts and shares are approximate.", "A shell's centre is the mean energy of the middle 80% of its filled states, over all its element's atoms, and its marks are the means around their 10% and 90% points. Its count includes its share of the bonds, so a formally empty shell has one too.", "Energies are from the Fermi level, and states are counted down to −12 eV, or −17 for Sc 3d and Ti 3d. A shell may have gaps between its marks, so its centre is a mean and needn't be a level. Weight in a distant band can pull a mark far out, and the centre too.", "Densities of states are of both spins, and are converged to about 5%, except beside narrow peaks and in dips. Those at the Fermi level are averaged over about 0.1 eV, so beside a steep edge they take in its tail.", "The rest of the states lies in shells that aren't named, such as most elements' outer s, or in no orbital, as between the atoms. Most metals' empty p shells aren't projected on, so their neighbours' counts and shares take in part of that weight.", "The d shell of Sc is wide enough to take in part of the neighbours' states, so its weight in the filled states and at the Fermi level can be too high."], "structure": {"cell": {"a": 3.038, "c": 10.027}, "sites": [["Sc", "1a", 0, 0, 0], ["Ti", "2g", 0, 0, 0.3381], ["Rh", "1d", 0.5, 0.5, 0.5], ["Rh", "2h", 0.5, 0.5, 0.1882]], "relaxed_in": "r²SCAN", "starting_structure": "a calculated one from the Alexandria database"}, "values": {"filled_shells": {"Sc 3d": {"electrons_per_atom": 1.8, "centre_eV": -2.52, "lower_mark_eV": -4.5, "upper_mark_eV": -0.4}, "Ti 3d": {"electrons_per_atom": 2.7, "centre_eV": -2.93, "lower_mark_eV": -4.9, "upper_mark_eV": -0.4}, "Rh 4d": {"electrons_per_atom": 8.3, "centre_eV": -3.39, "lower_mark_eV": -4.8, "upper_mark_eV": -1.8}}, "states_at_the_fermi_level_per_eV_per_atom": 0.85, "mean_states_per_eV_per_atom_in_ranges_from_the_fermi_level": {"−1.5 to 0 eV": 0.45, "−0.3 to 0 eV": 0.65, "0 to 0.3 eV": 1.08, "0 to 1.5 eV": 1.49}, "shares_at_the_fermi_level_percent": {"Ti 3d": 45, "Rh 4d": 31, "Sc 3d": 11, "the rest": 12}, "states_at_the_fermi_level_per_eV_per_atom_of_its_element": {"Sc 3d": 0.57, "Ti 3d": 1.15, "Rh 4d": 0.53}}, "ground_state": {"method": "r²SCAN", "program": "our DFT code", "energy_above_hull_meV_per_atom": 21, "magnetic_order": "none"}, "notes_on_the_results": {"notes": ["Within 1.5 eV of the Fermi level the density of states, per eV and atom and averaged over about 0.1 eV, is highest (1.76) at +1.10 eV. Within 1.5 eV of the Fermi level it is lowest (0.29) at −1.05 eV."]}, "run_times": {"this_property": ["Our DFT code, r²SCAN single point with density of states (6 atoms, 576 k-points, 3,388-point k-mesh for the density of states): 33 s on 4 vCPUs (AMD EPYC)."]}}